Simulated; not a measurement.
{"title": "Later ligand exchange, on amorphous SiO₂ with 4.1 OH per nm²: first SiMe₂Cl₂ binds at O–H and loses Cl as HCl; and in this step the grafted group loses Cl as HCl to another O–H", "sort": "later ligand exchange", "process": "Steps of this sort occur in a precursor's half-cycle of atomic layer deposition. These molecules and this surface are one of many combinations that were calculated for comparison, and need not be a working process.", "equation": "O–H* + O–SiMe₂Cl* → (O)₂SiMe₂* + HCl", "notation": "A star marks what is bound to the surface. The atoms before a grafted atom count the surface's hydrogens that its ligands have taken, and it may be bonded to more. Me is methyl.", "surface": "amorphous SiO₂ with 4.1 OH per nm², carrying the product of O–H* + SiMe₂Cl₂ → O–SiMe₂Cl* + HCl. Its Si atom is bonded to one O of the face's own", "molecules": ["SiMe₂Cl₂, dichlorodimethylsilane", "HCl, hydrogen chloride"], "series": [{"series": "on amorphous SiO₂ with 4.1 OH per nm²: first SiMe₂L₂ binds at O–H and loses L as HL; and in this step the grafted group loses L as HL to another O–H", "what_changes": "the ligand L", "here": "Cl"}, {"series": "on amorphous SiO₂ with 4.1 OH per nm²: first a precursor of Si binds at O–H and loses Cl as HCl; and in this step the grafted group loses Cl as HCl to another O–H", "what_changes": "the rest of the precursor", "here": "SiMe₂Cl₂"}, {"series": "on amorphous SiO₂ with 4.1 OH per nm²: SiMe₂Cl₂ loses one Cl after another, the first as it arrives from the gas", "what_changes": "the number of ligands already lost", "here": 1}], "method": {"slab": "The slab was cut from a glass that the learned potential PET-MAD-S 1.6 quenched from the melt, and that r²SCAN+rVV10 relaxed to zero stress. Its lower part is held, and the cut bonds there are capped with H or OH. That potential chose which silanols to condense, and annealed the top, and r²SCAN+rVV10 then chose among several forms. This is one patch of 1.5 nm² of one glass, whose sites differ from each other and from other patches'. It has strained small rings, and hollows about 5 Å deep. The first exchange was kept to silanols with another Si's within 3.2 Å, so that a second is in reach. For this record DFT relaxed all but the 34 held atoms of the slab's 110 (Si₃₀C₂H₁₇O₆₀Cl), in a periodic cell of 12.05 by 12.04 Å at 91° (1.45 nm²) that is 25 Å high.", "dft": "Plane-wave PAW DFT in our DFT code, with a cutoff of 540 eV (around which the plane waves fade out), the Γ point alone, Gaussian smearing of 0.01 eV and a dipole correction. Each gas is one molecule in a box, at the same cutoff. Structures were converged on r²SCAN+rVV10's own forces, to 0.03 eV/Å unless a doubt says otherwise, by our optimiser, in which a learned potential only chooses the next point. Each energy is then a single point with a search for lower electronic states, magnetic ones included. The values in HSE06-D3(BJ), rev-vdW-DF2, RPBE and ωB97M-V are such single points on r²SCAN+rVV10's structures, and not those methods' own minima or saddles. RPBE has no dispersion term, so can put a state that dispersion binds, as it does a large adsorbed molecule, far too high.", "search": "Paths were searched with the potential PET-MAD (PET-MAD-S 1.6, learned from r²SCAN without spin), with D3(BJ) added. From 5 choices of reacting atoms it relaxed 213 poses with the bonds half made, tried to climb from 32 of them to saddles, and drove the bonds from 20 other starts, and found 46 paths, repeats included. The choices were of these sorts: at an OH bonded to one Si, with that group's own hydrogen; at an OH bonded to one Si, whose proton is passed on by an OH bonded to one Si. A second learned potential made 171 further searches for saddles. The path that is given began as the second potential's proposal. 10 of the lowest paths were then tried in DFT. The record gives one that runs downhill from the gas if there is one, and otherwise the lowest, preferring those without side reactions. Each saddle has a negative curvature in DFT, and was followed down on both sides. A lower path, or another reaction altogether, may exist.", "clusters": "A value “on a cluster” is the slab's in ωB97M-V, plus the named method's less ωB97M-V's on C2H15ClO3Si3, which is cut from each structure around the reacting atoms, with H on its 7 cut bonds. A gas is its own cluster. Those runs are our DFT code's, all-electron and scalar-relativistic, with the functionals in x2c-TZVPPall with added diffuse functions, and with no counterpoise correction. CCSD(T) is on restricted Hartree–Fock orbitals, with a frozen core and frozen natural orbitals, in x2c-TZVPPall, and MP2 adds the step to x2c-QZVPPall with diffuse functions, without extrapolating. Whatever the cluster leaves out, such as most of a molecule's binding by dispersion, stays the hybrid's. As a test of the cut, the change from r²SCAN+rVV10 to ωB97M-V in the barrier differs by 0.00 eV between cluster and slab, or 0% of that value.", "zero_point_terms": "They are harmonic, from the vibrations of 17 atoms at and around the reacting bonds, with all the others held. Each is for r²SCAN+rVV10's own states, and needn't suit a method whose value is between others.", "warnings": "The optimiser's points go through the program's interface for dynamics, which can warn of a trajectory's energy whenever the search jumps to an unrelated structure. A real change of electronic state at a given structure shows against its single point, and is then listed as a doubt."}, "known_errors": ["This sort of step missed our check against measurements. Against 4 measured apparent activation energies, of silanes with silica's OH and of water with Al–CH₃, with zero-point terms added, r²SCAN+rVV10 was off by 0.27 eV on average (31% of their mean size), and too low in 2. On the same structures the error was 0.26 eV (30%) in HSE06-D3(BJ), 0.28 eV (33%) in rev-vdW-DF2, 0.48 eV (56%) in RPBE. Of 5 differences over 0.3 eV between those cases, r²SCAN+rVV10 had the right sign in 3, and was off by 0.45 eV (55%) on average. One reference was measured in supercritical CO₂, and one is our slope through two measured rates. No barrier of a metal precursor, or on a nitride, was checked. As a rough test of energies, one molecule's ligand exchanges in r²SCAN+rVV10 released this share of a whole cycle's measured heat, which includes the film's condensation: 72% for Al₂O₃.", "In 97 random steps of this kind, searched with one potential, a second search with twice the tries found a path more than 0.1 eV lower, or one with no barrier, in 16, where barriers averaged 0.9 eV. Three slower ones hadn't ended, and neither search can find a mechanism that wasn't among its routes.", "On our structures, mostly of non-metals, VASP's single points repeated 133 of r²SCAN+rVV10's barriers to 0.008 eV on average (1% of their mean size), and 159 reaction energies to 0.012 eV (1%). A finer k-mesh moved such values by under 0.01 eV on average (under 1%), and by 0.17 eV at most.", "Energies are electronic ones, extrapolated to no smearing, with no zero-point, thermal or entropy terms and no spin–orbit coupling. They hold for this slab and coverage, and the slab's size wasn't varied for this case."], "reacting_bonds": {"site_and_mechanism": "at an OH bonded to one Si, whose proton is passed on by an OH bonded to one Si", "bonds_to_form": ["H99–Cl110", "Si101–O96", "H97–O98"], "bonds_to_break": ["O98–H99", "Si101–Cl110", "O96–H97"]}, "outcome": "One saddle was found on the path.", "values": [{"quantity": "barrier", "definition": "The energy of the saddle less that of the surface before the step. The path itself starts 0.10 eV above the latter, and no barrier between those two was calculated.", "eV": {"r²SCAN+rVV10": 1.31, "CCSD(T) on a cluster": 1.38, "HSE06-D3(BJ)": 1.37, "rev-vdW-DF2": 1.25, "RPBE": 1.35, "ωB97M-V": 1.31}, "agreement": "The slab's 4 methods with dispersion span 0.12 eV, or 9% of r²SCAN+rVV10's value.", "zero_point_term_to_add_eV": {"r²SCAN+rVV10": 0.0}}, {"quantity": "reverse barrier", "definition": "The energy of the saddle less that of the path's end.", "eV": {"r²SCAN+rVV10": 1.05, "CCSD(T) on a cluster": 1.18, "HSE06-D3(BJ)": 1.06, "rev-vdW-DF2": 0.99, "RPBE": 1.1, "ωB97M-V": 1.06}, "agreement": "The slab's 4 methods with dispersion span 0.07 eV, or 7% of r²SCAN+rVV10's value.", "zero_point_term_to_add_eV": {"r²SCAN+rVV10": 0.06}}, {"quantity": "reaction energy", "definition": "The energy of the products apart less that of the surface before the step. It's negative where the step releases energy. The surface after was relaxed from this path's end, and may not be in its lowest form.", "eV": {"r²SCAN+rVV10": 0.57, "CCSD(T) on a cluster": 0.46, "HSE06-D3(BJ)": 0.64, "rev-vdW-DF2": 0.55, "RPBE": 0.36, "ωB97M-V": 0.52}, "agreement": "The slab's 4 methods with dispersion agree on the sign, and span 0.12 eV, or 21% of r²SCAN+rVV10's value. RPBE, without dispersion, has the same sign as r²SCAN+rVV10.", "zero_point_term_to_add_eV": {"r²SCAN+rVV10": -0.11}}, {"quantity": "reaction energy before anything leaves", "definition": "The energy of the path's end less that of the surface before the step.", "eV": {"r²SCAN+rVV10": 0.26, "CCSD(T) on a cluster": 0.2, "HSE06-D3(BJ)": 0.32, "rev-vdW-DF2": 0.26, "RPBE": 0.24, "ωB97M-V": 0.25}, "agreement": "The slab's 4 methods with dispersion agree on the sign, and span 0.07 eV, or 27% of r²SCAN+rVV10's value. RPBE, without dispersion, has the same sign as r²SCAN+rVV10.", "zero_point_term_to_add_eV": {"r²SCAN+rVV10": -0.06}}, {"quantity": "desorption energy of what leaves", "definition": "The energy of the products apart less that of the path's end. It includes the surface's relaxation afterwards, and no barrier to it was searched for.", "eV": {"r²SCAN+rVV10": 0.31, "CCSD(T) on a cluster": 0.26, "HSE06-D3(BJ)": 0.33, "rev-vdW-DF2": 0.29, "RPBE": 0.12, "ωB97M-V": 0.27}, "agreement": "The slab's 4 methods with dispersion agree on the sign, and span 0.06 eV, or 19% of r²SCAN+rVV10's value. RPBE, without dispersion, has the same sign as r²SCAN+rVV10.", "zero_point_term_to_add_eV": {"r²SCAN+rVV10": -0.06}}], "rate_constants": {"about": "log₁₀ of rates in s⁻¹ over one saddle at one site, by harmonic transition-state theory. Each takes its method's energies, and r²SCAN+rVV10's quantum vibrations of the atoms that the zero-point terms cover, with those under 50 cm⁻¹ raised to that. The spread is that of the methods with dispersion. It isn't the whole error, since tunnelling, other paths, anharmonic motion and the other atoms' entropy are left out. None is given where a barrier is too low for the theory, or from a molecule that the method binds by under 3kT. They haven't been checked against measurements, and aren't rates of growth or etching.", "tables": [{"of": "From the surface before the step over the saddle.", "rates": [{"celsius": 100, "log10_per_second": {"r²SCAN+rVV10": -5.8, "CCSD(T) on a cluster": -6.9, "HSE06-D3(BJ)": -6.8, "rev-vdW-DF2": -5.1, "RPBE": -6.4, "ωB97M-V": -5.9}, "spread_in_decades": 1.8}, {"celsius": 200, "log10_per_second": {"r²SCAN+rVV10": -2.2, "CCSD(T) on a cluster": -3.0, "HSE06-D3(BJ)": -2.9, "rev-vdW-DF2": -1.5, "RPBE": -2.6, "ωB97M-V": -2.2}, "spread_in_decades": 1.5}, {"celsius": 300, "log10_per_second": {"r²SCAN+rVV10": 0.2, "CCSD(T) on a cluster": -0.4, "HSE06-D3(BJ)": -0.4, "rev-vdW-DF2": 0.7, "RPBE": -0.1, "ωB97M-V": 0.2}, "spread_in_decades": 1.1}, {"celsius": 400, "log10_per_second": {"r²SCAN+rVV10": 1.9, "CCSD(T) on a cluster": 1.4, "HSE06-D3(BJ)": 1.4, "rev-vdW-DF2": 2.3, "RPBE": 1.6, "ωB97M-V": 1.9}, "spread_in_decades": 0.9}]}, {"of": "Backwards from the path's end over the saddle. The molecule can desorb instead, so this doesn't rank gases by how readily they react.", "rates": [{"celsius": 100, "log10_per_second": {"r²SCAN+rVV10": -3.0, "CCSD(T) on a cluster": -4.8, "HSE06-D3(BJ)": -3.2, "rev-vdW-DF2": -2.3, "RPBE": null, "ωB97M-V": -3.2}, "spread_in_decades": 2.5}, {"celsius": 200, "log10_per_second": {"r²SCAN+rVV10": 0.1, "CCSD(T) on a cluster": -1.3, "HSE06-D3(BJ)": 0.0, "rev-vdW-DF2": 0.7, "RPBE": null, "ωB97M-V": 0.0}, "spread_in_decades": 2.0}, {"celsius": 300, "log10_per_second": {"r²SCAN+rVV10": 2.1, "CCSD(T) on a cluster": 1.0, "HSE06-D3(BJ)": 2.1, "rev-vdW-DF2": 2.6, "RPBE": null, "ωB97M-V": 2.0}, "spread_in_decades": 1.6}, {"celsius": 400, "log10_per_second": {"r²SCAN+rVV10": 3.6, "CCSD(T) on a cluster": 2.6, "HSE06-D3(BJ)": 3.5, "rev-vdW-DF2": 4.0, "RPBE": null, "ωB97M-V": 3.5}, "spread_in_decades": 1.4}]}]}, "notes": ["O96–H97, O98–H99 and Si101–Cl110 parted between intermediate 1 and the path's end, along a rough scan that rose by 0.01 eV at most and stayed below the highest saddle.", "Where two minima follow each other on the path, the saddle between them wasn't located. They can differ in conformation or in bonding.", "A separate search over sites and conformers found no product of this equation alone that lies more than 0.05 eV below this path's."], "states": {"about": "All of these are r²SCAN+rVV10's, unless a key names another method. An atom's number is its place in the cell, and a bonded neighbour is any atom within about 1.3 times the sum of the covalent radii, which at a saddle can be a mere contact. Energies count from the surface before the step, with any arriving gas far away. An imaginary wavenumber is from DFT's curvature along a direction that the optimiser's model gave, so its size is a lower limit. Stiff vibrations are the harmonic ones above 1300 cm⁻¹, of the atoms around the reacting bonds alone. A slab's gap and edges are those of the whole thin slab at its k-points, surface states and underside included, so they aren't the material's own. Where a molecule has no bound empty level, its LUMO is a state of its box. The dipole is the whole cell's, and is positive where its positive end is on top.", "in_order": [{"state": "the surface before the step", "is": "a minimum", "energy_eV": 0.0, "lengths_Å": {"H99–Cl110": 3.69, "Si101–O96": 4.06, "H97–O98": 2.93, "O98–H99": 0.98, "Si101–Cl110": 2.09, "O96–H97": 0.97}, "bonded_neighbours_Å": {"O96": "H97 0.97, Si72 1.63", "H97": "O96 0.97", "O98": "H99 0.98, Si74 1.59", "H99": "O98 0.98", "Si101": "O100 1.65, C106 1.84, C102 1.84, Cl110 2.09", "Cl110": "Si101 2.09"}, "bader_charges_e": {"O96": -1.45, "H97": 0.63, "O98": -1.49, "H99": 0.66, "Si101": 3.06, "Cl110": -0.78}, "gap_eV": {"r²SCAN+rVV10": 6.27, "HSE06-D3(BJ)": 7.18}, "band_edges_from_the_vacuum_eV": {"r²SCAN+rVV10": {"highest_filled": -8.06, "lowest_empty": -1.79}, "HSE06-D3(BJ)": {"highest_filled": -8.75, "lowest_empty": -1.58}}, "dipole_e_Å": -0.4}, {"state": "the path's start", "is": "a minimum", "energy_eV": 0.1, "lengths_Å": {"H99–Cl110": 2.43, "Si101–O96": 3.46, "H97–O98": 1.77, "O98–H99": 0.97, "Si101–Cl110": 2.11, "O96–H97": 0.97}}, {"state": "the saddle", "is": "a saddle", "energy_eV": 1.31, "lengths_Å": {"H99–Cl110": 2.18, "Si101–O96": 2.2, "H97–O98": 1.65, "O98–H99": 0.97, "Si101–Cl110": 2.26, "O96–H97": 0.99}, "angles_deg": {"O98–H99–Cl110": 134, "Si101–Cl110–H99": 101, "Cl110–Si101–O96": 79, "H97–O96–Si101": 112, "H99–O98–H97": 95, "O96–H97–O98": 161}, "imaginary_wavenumber_per_cm": 97, "bonded_neighbours_Å": {"O96": "H97 0.99, Si72 1.65, Si101 2.20", "H97": "O96 0.99", "O98": "H99 0.97, Si74 1.61", "H99": "O98 0.97", "Si101": "O100 1.69, O96 2.20, C106 1.85, C102 1.87, Cl110 2.26", "Cl110": "Si101 2.26"}, "bader_charges_e": {"O96": -1.52, "H97": 0.67, "O98": -1.47, "H99": 0.64, "Si101": 3.01, "Cl110": -0.77}, "gap_eV": {"r²SCAN+rVV10": 5.36, "HSE06-D3(BJ)": 6.23}, "dipole_e_Å": -0.61}, {"state": "intermediate 1", "is": "a minimum", "energy_eV": 1.2, "lengths_Å": {"H99–Cl110": 1.94, "Si101–O96": 1.86, "H97–O98": 1.46, "O98–H99": 1.01, "Si101–Cl110": 2.5, "O96–H97": 1.04}}, {"state": "the path's end", "is": "a minimum", "energy_eV": 0.26, "lengths_Å": {"H99–Cl110": 1.3, "Si101–O96": 1.69, "H97–O98": 0.98, "O98–H99": 1.79, "Si101–Cl110": 4.48, "O96–H97": 1.72}, "bonded_neighbours_Å": {"O96": "Si72 1.64, Si101 1.69", "H97": "O98 0.98", "O98": "H97 0.98, Si74 1.61", "H99": "Cl110 1.30", "Si101": "O100 1.65, O96 1.69, C102 1.84, C106 1.84", "Cl110": "H99 1.30"}, "bader_charges_e": {"O96": -1.67, "H97": 0.65, "O98": -1.47, "H99": 0.38, "Si101": 3.14, "Cl110": -0.41}, "gap_eV": {"r²SCAN+rVV10": 5.86, "HSE06-D3(BJ)": 6.8}, "dipole_e_Å": -0.64}, {"state": "the surface after the step", "is": "a minimum", "lengths_Å": {"Si101–O96": 1.68, "H97–O98": 0.97, "O96–H97": 1.79}, "bonded_neighbours_Å": {"O96": "Si72 1.64, Si101 1.68", "H97": "O98 0.97", "O98": "H97 0.97, Si74 1.60", "Si101": "O100 1.65, O96 1.68, C102 1.84, C106 1.85"}, "bader_charges_e": {"O96": -1.67, "H97": 0.64, "O98": -1.48, "Si101": 3.14}, "gap_eV": {"r²SCAN+rVV10": 6.17, "HSE06-D3(BJ)": 7.07}, "band_edges_from_the_vacuum_eV": {"r²SCAN+rVV10": {"highest_filled": -7.77, "lowest_empty": -1.6}, "HSE06-D3(BJ)": {"highest_filled": -8.46, "lowest_empty": -1.39}}, "dipole_e_Å": -0.26}, {"state": "the leaving gas", "is": "a molecule of HCl", "lengths_Å": {"H99–Cl110": 1.28}, "stiff_vibrations_per_cm": [2970], "bonded_neighbours_Å": {"H99": "Cl110 1.28", "Cl110": "H99 1.28"}, "bader_charges_e": {"H99": 0.29, "Cl110": -0.29}, "homo_lumo_gap_eV": {"r²SCAN+rVV10": 7.77, "HSE06-D3(BJ)": 8.29}}]}, "structures": {"about": "Positions in Å of the reacting groups and the atoms that hold them, with the vacuum along +z. The slab is periodic in its plane, so two bonded atoms may be printed a cell apart. The minima and saddles are r²SCAN+rVV10's.", "the path's start": "Si72 8.22 6.44 14.74; Si74 7.43 1.82 14.86; O96 8.34 5.13 15.65; H97 7.66 4.44 15.71; O98 7.30 2.76 16.17; H99 8.05 2.76 16.78; O100 11.37 5.28 15.79; Si101 11.32 4.96 17.39; C102 13.04 4.63 17.99; C106 10.37 6.23 18.32; Cl110 10.30 3.13 17.63", "the saddle": "Si72 8.29 6.53 14.72; Si74 7.41 1.89 14.83; O96 8.56 5.22 15.69; H97 7.89 4.50 15.78; O98 7.23 3.00 15.99; H99 7.50 2.91 16.92; O100 11.08 5.36 15.80; Si101 10.16 5.05 17.19; C102 11.16 3.56 17.74; C106 10.21 6.67 18.09; Cl110 8.39 4.28 18.36", "the path's end": "Si72 8.26 6.51 14.73; Si74 7.38 1.89 14.83; O96 8.49 5.20 15.69; H97 7.51 3.81 15.93; O98 7.20 2.89 16.08; H99 6.66 2.89 17.79; O100 11.09 5.46 15.90; Si101 9.75 5.11 16.80; C102 9.93 3.40 17.46; C106 9.49 6.38 18.11; Cl110 6.44 3.11 19.06"}, "run_times": ["search for the lowest product with the learned potential PET-MAD and D3(BJ), 2 runs (110 to 112 atoms): 527 to 706 s each on 16 vCPUs (Intel Xeon).", "first guesses at the step's saddles with the learned potential PET-MAD and D3(BJ), 2 runs (110 to 112 atoms): 510 to 859 s each on 16 vCPUs (AMD EPYC).", "relaxations with a learned potential, and not DFT, 2 runs (108 to 110 atoms): 16 to 62 s each on one shared H100.", "checks of the proposed structures with the learned potential PET-MAD and D3(BJ), 3 runs (110 to 112 atoms): 53 to 105 s each on 8 vCPUs (AMD EPYC, Intel Xeon).", "r²SCAN+rVV10 relaxation in our DFT code, with the learned potential PET-MAD choosing the steps, 11 runs (101 to 110 atoms): 35 to 116 s each on 16 vCPUs (AMD EPYC, Intel Xeon).", "r²SCAN+rVV10 single point in our DFT code, with a search for lower electronic states, 15 runs (101 to 110 atoms): 40 to 162 s each on 16 vCPUs (AMD EPYC, Intel Xeon).", "r²SCAN+rVV10 relaxation of a molecule in our DFT code, with the learned potential PET-MAD choosing the steps, 2 runs (2 to 11 atoms): 13 to 48 s each on 8 vCPUs (Intel Xeon).", "r²SCAN+rVV10 single point of a molecule in our DFT code, with a search for lower electronic states, 2 runs (2 to 11 atoms): 16 to 50 s each on 8 vCPUs (AMD EPYC, Intel Xeon).", "search for the step's paths with the learned potential PET-MAD and D3(BJ) (110 atoms): 6,425 s on 16 vCPUs (AMD EPYC).", "searches for saddles and their ends with a learned potential, and not DFT, 3 runs (110 atoms): 33 to 223 s each on one shared H100.", "turning groups about their bonds, with no energies: 3 s on 4 vCPUs (AMD EPYC).", "r²SCAN+rVV10 search for saddles and their ends in our DFT code, with the learned potential PET-MAD choosing the steps (110 atoms): 1,701 s on 16 vCPUs (AMD EPYC).", "rev-vdW-DF2 single point of a molecule in our DFT code, with a search for lower electronic states (2 atoms): 15 s on 8 vCPUs (AMD EPYC 9755).", "RPBE single point of a molecule in our DFT code, with a search for lower electronic states (2 atoms): 9 s on 8 vCPUs (AMD EPYC 9755).", "HSE06-D3(BJ) single point of a molecule in our DFT code, with a search for lower electronic states (2 atoms): 14 s on 8 vCPUs (AMD EPYC 9755).", "ωB97M-V single point of a molecule in our DFT code, with a search for lower electronic states (2 atoms): 59 s on 8 vCPUs (AMD EPYC 9755).", "rev-vdW-DF2 single point in our DFT code, with a search for lower electronic states (110 atoms): 43 s on 16 vCPUs (AMD EPYC).", "RPBE single point in our DFT code, with a search for lower electronic states (110 atoms): 52 s on 16 vCPUs (Intel Xeon).", "HSE06-D3(BJ) single point in our DFT code, with a search for lower electronic states (110 atoms): 14 s on one H100.", "ωB97M-V single point in our DFT code, with a search for lower electronic states (110 atoms): 24 s on one H100.", "rev-vdW-DF2 single points on 3 structures in our DFT code, with a search for lower electronic states (110 atoms): 258 s on 16 vCPUs (Intel Xeon).", "RPBE single points on 3 structures in our DFT code, with a search for lower electronic states (110 atoms): 66 s on 16 vCPUs (AMD EPYC).", "HSE06-D3(BJ) single points on 3 structures in our DFT code, with a search for lower electronic states (110 atoms): 56 s on one H100.", "ωB97M-V single points on 3 structures in our DFT code, with a search for lower electronic states (110 atoms): 70 s on one H100.", "r²SCAN+rVV10 force constants by finite differences in our DFT code, 4 runs (108 to 110 atoms): 506 to 1,821 s each on 16 vCPUs (AMD EPYC, Intel Xeon).", "r²SCAN+rVV10 force constants by finite differences in our DFT code (2 atoms): 35 s on 8 vCPUs (AMD EPYC 9755).", "single points of a molecule or a capped cluster in HSE06-D3(BJ), ωB97M-V, r²SCAN+rVV10, in a triple-zeta basis, in our DFT code, 5 runs (2 to 24 atoms): 6 to 28 s each on 8 vCPUs (AMD EPYC, AMD EPYC 9755).", "CCSD(T) of a molecule or a capped cluster in a triple-zeta basis, with MP2 in a quadruple-zeta one, in our DFT code, 4 runs (22 to 24 atoms): 153 to 515 s each on 16 vCPUs (AMD EPYC, Intel Xeon).", "CCSD(T) of a molecule or a capped cluster in a triple-zeta basis, with MP2 in a quadruple-zeta one, in our DFT code (2 atoms): 6 s on 8 vCPUs (AMD EPYC)."]}